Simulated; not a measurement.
{"material": "amorphous Ag₂₂In₇Se₇₁", "nominal_atomic_percent": {"Ag": 22.0, "In": 7.0, "Se": 71.0}, "how_its_cells_were_made": "The learned potential PET-MAD-S 1.6 cooled 6 melts of about 100 atoms (starting temperature 800 to 900 K) at 6.4 to 6.9 K/ps, under 1 GPa and with its pressure corrected to DFT's, to 45% of their starting temperature, and then to 300 K in a few ps. VASP, in r²SCAN+rVV10 without spin, then relaxed each glass's atoms and volume at 0 K. The melts were cooled under a load, which was chosen to bring six trial glasses near their measured densities. So fast a quench leaves more disorder than a real glass has, and the composition may really crystallise or unmix.", "cell": "Number 4 of 6. One cell's values scatter about the glass's.", "atoms_in_the_cell": {"Ag": 23, "In": 7, "Se": 73}, "structure": {"method": "A learned potential's quench, last relaxed in r²SCAN+rVV10 by our DFT code.", "cubic_cell_side_angstrom": 13.808, "positions_angstrom": {"Ag": [[11.48, 12.58, 11.77], [6.14, 12.82, 1.5], [0.09, 3.38, 4.14], [11.19, 7.48, 5.86], [1.84, 9.41, 2.74], [13.46, 7.67, 11.14], [5.1, 12.32, 4.6], [6.33, 1.7, 11.44], [4.57, 5.47, 0.74], [1.56, 5.96, 6.29], [8.48, 5.35, 2.56], [3.33, 13.45, 6.82], [4.53, 2.22, 7.95], [4.66, 11.31, 11.1], [8.54, 8.93, 4.55], [8.86, 11.2, 6.35], [6.15, 10.19, 7.53], [1.69, 13.11, 3.14], [6.53, 9.36, 1.37], [12.17, 5.34, 12.29], [12.91, 1.89, 13.65], [9.43, 1.36, 10.17], [2.43, 0.44, 13.75]], "In": [[10.06, 8.2, 1.12], [0.5, 13.6, 9.64], [1.16, 10.96, 12.53], [6.77, 5.55, 11.88], [4.76, 6.78, 4.13], [1.16, 5.8, 1.13], [11.53, 10.06, 8.04]], "Se": [[8.15, 3.16, 1.12], [9.97, 0.15, 13.61], [4.91, 10.17, 3.31], [5.71, 0.3, 6.27], [10.45, 2.14, 12.42], [2.81, 3.62, 3.64], [0.04, 11.25, 5.68], [9.11, 5.0, 5.72], [11.53, 2.1, 4.75], [7.3, 2.62, 3.36], [11.23, 12.56, 7.27], [4.2, 5.56, 8.83], [12.4, 9.99, 10.49], [8.18, 9.79, 12.08], [3.59, 1.23, 3.66], [5.76, 7.85, 12.79], [5.07, 8.68, 10.69], [0.63, 2.53, 6.77], [4.49, 1.06, 1.51], [8.86, 1.07, 3.95], [7.05, 8.7, 9.45], [7.26, 6.03, 6.72], [0.16, 1.17, 2.14], [2.09, 8.47, 12.24], [5.48, 4.85, 5.7], [0.96, 10.86, 9.71], [2.78, 11.58, 0.81], [11.67, 13.79, 9.26], [8.7, 5.2, 10.2], [7.67, 13.04, 10.65], [2.7, 3.7, 1.14], [0.99, 5.43, 12.22], [3.1, 0.62, 9.61], [3.39, 9.16, 7.58], [5.98, 9.0, 5.12], [12.45, 8.12, 0.05], [2.79, 3.43, 6.44], [12.4, 0.28, 3.65], [8.84, 10.41, 0.57], [9.99, 3.62, 7.43], [7.7, 13.61, 13.12], [0.17, 13.48, 12.38], [1.18, 3.02, 12.26], [12.87, 5.24, 2.54], [9.33, 11.33, 10.72], [12.21, 3.78, 9.84], [2.45, 7.16, 8.6], [10.11, 6.73, 11.39], [2.6, 7.93, 0.7], [12.79, 5.55, 6.61], [6.66, 3.02, 9.21], [13.43, 9.04, 6.45], [0.61, 2.87, 9.88], [9.57, 11.26, 3.72], [7.7, 12.67, 3.55], [12.51, 5.97, 8.94], [9.42, 8.76, 7.39], [2.19, 11.08, 4.72], [4.19, 0.07, 11.63], [2.22, 6.97, 3.91], [3.45, 11.27, 8.74], [4.36, 4.75, 11.03], [9.15, 6.16, 13.53], [6.28, 3.44, 13.5], [7.05, 12.63, 7.62], [13.4, 10.79, 2.47], [10.08, 7.17, 3.44], [8.38, 1.96, 7.83], [6.31, 6.79, 2.07], [11.74, 4.02, 0.88], [12.68, 10.48, 0.27], [4.9, 11.06, 13.69], [0.84, 0.17, 6.85]]}}, "density": {"method": "The volume that VASP's r²SCAN+rVV10 gave after the learned potential's quench.", "known_error": "It was about 4% under the measured density in 32 chalcogenide glasses and films.", "g_per_cm3": 5.71}, "thermal_conductivity": {"method": "Calculated by the harmonic theory of Allen and Feldman, in r²SCAN+rVV10 without spin, by our plane-wave PAW DFT code. That relaxed the cell's atoms again at its volume, to 0.003 eV/Å, and found its force constants by perturbation theory, at 420 eV and Γ. They were interpolated to 4×4×4 wavevectors. The long-ranged forces of the Born charges are left out in this cell, where the filled and empty levels at that k-point, which may be a defect's, lie within 0.5 eV, and the levels there are smeared by 0.05 eV. A mode's diffusivity sums its couplings to the others by the heat flux, and we gave that sum's delta function a Gaussian's standard deviation of 0.32 meV, which is four spacings of the lower half of the modes. The modes have Bose–Einstein statistics, and the structure is frozen at every temperature. Anharmonicity, the long free paths of sound waves, any electrons' heat and a film's interfaces are left out.", "known_error": "It usually reads low, and it failed its check on changes. For about 35 chalcogenide glasses and films at room temperature, it gave a median of about 0.75 of the measured value, and 0.6 to 1.15 for eight in ten. Most bulk selenides read about 0.7, as did Ge₂Sb₂Te₅, the best-measured film, while one laboratory's films and two Te-rich glasses mostly read high. It followed the changes among bulk Ge–Ga–Se glasses, but among like tellurides it did worse than assuming none. Other temperatures are unchecked, and many such glasses soften or crystallise below 600 K.", "cautions": ["Some of these results are doubtful; see the notes after them."], "at_300_k_w_per_m_k": 0.174, "along_x_y_and_z_at_300_k_w_per_m_k": [0.176, 0.164, 0.182], "by_temperature_w_per_m_k": {"100 K": 0.161, "150 K": 0.169, "200 K": 0.172, "250 K": 0.173, "300 K": 0.174, "400 K": 0.175, "500 K": 0.175, "600 K": 0.175}, "notes_on_the_results": {"cautions": ["In this cell, some interpolated modes away from Γ are imaginary, and are left out."]}}, "run_times": ["r²SCAN+rVV10 relaxation, perturbation theory and Allen–Feldman sums in our DFT code (103 atoms): 4,521 s on 16 vCPUs (AMD EPYC)."]}